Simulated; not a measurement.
{"formula": "Cs2TiTeS2", "space_group": "Cmcm", "property": "effective masses", "method": {"name": "r²SCAN+rVV10 without spin–orbit coupling or phonons, as the bare bands' conductivity masses, averaged over each edge's carriers at 300 K", "program": "The DFT code and BoltzTraP2 26.3.1", "known_error": "In our tests against HSE06 with spin–orbit coupling, r²SCAN's mean masses were 8% off for the electrons of 12 semiconductors and 13% off for the holes of nine, which were mostly too light."}, "notes": ["A carrier's mass is the harmonic mean over directions.", "The distance to the next band is the least at one k-point, among the states within 0.1 eV of the edge.", "Spin–orbit coupling on its heavy atoms can change the masses markedly.", "The remaining notes are on the crystal's structure and ground state.", "The gap in r²SCAN+rVV10 is typically 20 to 30% too narrow, by our tests."], "values": {"electron_mass_mₑ": 1.1, "electron_masses_by_direction_mₑ": {"along c": 0.37, "along b": 13, "along a": 32}, "electron_density_of_states_mass_mₑ": 3.7, "effective_density_of_conduction_states_at_300_K_per_cm3": 1.8e+20, "conduction_bottom_at": "Γ", "distance_to_the_next_conduction_band_eV": 0.42, "hole_mass_mₑ": 0.89, "hole_masses_by_direction_mₑ": {"along b": 0.48, "along c": 0.84, "along a": 12}, "hole_density_of_states_mass_mₑ": 1.3, "effective_density_of_valence_states_at_300_K_per_cm3": 3.7e+19, "valence_top_at": "Γ", "distance_to_the_next_valence_band_eV": 0.22}, "structure": {"cell": {"a": 12.417, "b": 9.73, "c": 6.61}, "sites": [["Cs", "8g", 0.1665, 0.1804, 0.25], ["Ti", "4c", 0, 0.5656, 0.25], ["Te", "4c", 0, 0.8337, 0.25], ["S", "8e", 0.3708, 0, 0]], "relaxed_in": "r²SCAN+rVV10", "starting_structure": "a calculated one, made by putting other elements into a structure from the Materials Project or the Crystallography Open Database and relaxing it with the learned potential PET-OMat"}, "ground_state": {"method": "r²SCAN+rVV10", "program": "dft", "energy_above_hull_meV_per_atom": 0, "magnetic_order": "none"}, "run_times": {"this_property": ["r²SCAN+rVV10 single point with band energies, 6 runs (12 atoms, 24 k-points): from 4 s (bands at 36 k-points) to 54 s (bands at 320 k-points) on 16 vCPUs, summing to 1.9 min.", "BoltzTraP2, band interpolation and Boltzmann transport (12 atoms, 6 bands, 647 irreducible k-points): 17 s on 4 vCPUs (AMD EPYC).", "Together these used 32 vCPU-minutes."]}}